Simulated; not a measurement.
{"formula": "V4Ga2C", "space_group": "Fd-3m", "property": "orbital make-up of the electronic states", "method": {"name": "r²SCAN, with Löwdin's projections of the states", "program": "our DFT code", "known_error": "In our tests on 61 crystals, our DFT code and VASP agreed within 0.05 eV on a centre and 1 point on a share nine times in ten, but another choice of orbitals often changes a share by 10 to 60% of itself, and typically moves a centre by 0.1 eV, or by 0.3 for an early metal's d and 0.7 for a metal's p."}, "notes": ["Our DFT code projects the states on free atoms' orbitals, made orthogonal by Löwdin's method, and our own script averages over energy, so counts and shares are approximate.", "A shell's centre is the mean energy of the middle 80% of its filled states, over all its element's atoms, and its marks are the means around their 10% and 90% points. Its count includes its share of the bonds, so a formally empty shell has one too.", "Energies are from the Fermi level, and states are counted down to −17 eV. A shell may have gaps between its marks, so its centre is a mean and needn't be a level. Weight in a distant band can pull a mark far out, and the centre too.", "Densities of states are of both spins, and are converged to about 5%, except beside narrow peaks and in dips. Those at the Fermi level are averaged over about 0.1 eV, so beside a steep edge they take in its tail.", "The rest of the states lies in shells that aren't named, such as most elements' outer s, or in no orbital, as between the atoms. Most metals' empty p shells aren't projected on, so their neighbours' counts and shares take in part of that weight."], "caution": "The crystal's structure or ground state is in some doubt; see the notes after the results.", "structure": {"origin_choice": 2, "cell": {"a": 11.144}, "sites": [["V", "16c", 0, 0, 0], ["V", "48f", 0.4289, 0.125, 0.125], ["Ga", "32e", 0.2181, 0.2181, 0.2181], ["C", "16d", 0.5, 0.5, 0.5]], "relaxed_in": "r²SCAN", "starting_structure": "a calculated one from the Alexandria database"}, "values": {"filled_shells": {"V 3d": {"electrons_per_atom": 3.9, "centre_eV": -1.98, "lower_mark_eV": -5.1, "upper_mark_eV": -0.5}, "Ga 4s": {"electrons_per_atom": 1.1, "centre_eV": -7.26, "lower_mark_eV": -9.6, "upper_mark_eV": -3.8}, "Ga 4p": {"electrons_per_atom": 2.5, "centre_eV": -3.24, "lower_mark_eV": null, "upper_mark_eV": -1.1}, "C 2p": {"electrons_per_atom": 3.3, "centre_eV": -3.89, "lower_mark_eV": -5.6, "upper_mark_eV": -2.2}}, "states_at_the_fermi_level_per_eV_per_atom": 0.36, "mean_states_per_eV_per_atom_in_ranges_from_the_fermi_level": {"−1.5 to 0 eV": 0.79, "−0.3 to 0 eV": 0.41, "0 to 0.3 eV": 0.53, "0 to 1.5 eV": 1.0}, "shares_at_the_fermi_level_percent": {"V 3d": 90, "Ga 4p": 5, "C 2p": 2, "the rest": 3}, "states_at_the_fermi_level_per_eV_per_atom_of_its_element": {"V 3d": 0.56, "Ga 4s": 0.004, "Ga 4p": 0.063, "C 2p": 0.053}}, "ground_state": {"method": "r²SCAN", "program": "our DFT code", "energy_above_hull_meV_per_atom": 93, "magnetic_order": "antiferromagnetic"}, "notes_on_the_results": {"notes": ["Part of Ga 4p lies far down, among the s bands, which pull its lower mark down to −7.3 eV, so that isn't given as a value.", "Within 1.5 eV of the Fermi level the density of states, per eV and atom and averaged over about 0.1 eV, is highest (1.52) at +1.20 eV. Within 1.5 eV of the Fermi level it is lowest (0.35) at −0.05 eV.", "The remaining notes are on the crystal's structure and ground state.", "DFT often gives a metal weak moments that the real one lacks, so this one's may not be real.", "In its magnetic order, a distortion shifts atoms by up to 0.05 Å, which is averaged out in the structure that is given."]}, "run_times": {"this_property": ["Our DFT code, r²SCAN single point with density of states (56 atoms, 100 k-points, 486-point k-mesh for the density of states, spin-polarised): 28 min on 16 vCPUs (AMD EPYC)."]}}